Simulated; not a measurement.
{"formula": "Ta2VSe2S4", "space_group": "R3m", "property": "magnetic ground state among collinear orders", "method": {"name": "r²SCAN+rVV10", "program": "our DFT code", "known_error": "On metals of V to Ni other than oxides and halides in our tests, it told rightly whether a magnet has a net moment or is an antiferromagnet in 82 of 96, made strong magnets' net moments 14% too large on average, and gave moments to 13 of 22 that have no magnetic order. Its competing phases and elements may have used any of our builds. Put on one zero, their energies agreed within 0.13 meV per atom in nine of ten, but about one magnetic run in fifty ended in another state."}, "notes": ["The moments are spins alone, and a site's is that within a sphere whose radius is about 0.4 of its atom's shortest bond.", "A label such as Ta2 counts that element's sites, in the structure's order.", "The values with spin–orbit coupling rest on a further run, with no atom moved and the spins started along c. All the others leave it out.", "Moments that are too large can reverse the polarisation's sign, as they do in iron.", "In our tests, without rVV10, r²SCAN made most magnetic metals' net moments too large, a few by over half. A weak moment can be several times too large, and even a large one may not be real.", "Without a U, r²SCAN+rVV10 can turn an insulating sulfide or selenide with moments into a metal, as r²SCAN did GaV₄S₈ in our tests, though most such metals had no gap in HSE06 either."], "caution": "Some of these results are doubtful; see the notes after them.", "structure": {"cell": {"a": 3.328, "c": 56.117}, "sites": [["Ta", "3a", 0, 0, 0], ["Ta", "3a", 0, 0, 0.4433], ["V", "3a", 0, 0, 0.2211], ["Se", "3a", 0, 0, 0.8596], ["Se", "3a", 0, 0, 0.9159], ["S", "3a", 0, 0, 0.0822], ["S", "3a", 0, 0, 0.1377], ["S", "3a", 0, 0, 0.3056], ["S", "3a", 0, 0, 0.361]], "relaxed_in": "r²SCAN+rVV10", "starting_structure": "a calculated one from the Alexandria database"}, "values": {"magnetic_order": "ferromagnetic", "kind_of_order_is_decided_in_this_method": false, "net_moment_μB_per_formula_unit": 2.35, "magnetisation_T": 0.15, "site_moments_μB": {"Ta2": 0.3, "Ta1": 0.31, "V": 1.04, "Se2": -0.09, "Se1": -0.1}, "spin_polarisation_at_fermi_level_percent": -47, "with_spin_orbit": {"sizes_of_spin_moments_μB": {"Ta": 0.28, "V": 1.04}, "net_spin_moment_μB_per_formula_unit": 2.24}, "without_it_on_the_same_k_points": {"sizes_of_spin_moments_μB": {"Ta": 0.32, "V": 1.04}, "net_spin_moment_μB_per_formula_unit": 2.42}, "list_of_orders_from_another_structure_or_filling": [{"order": "parallel spins", "energy_meV_per_magnetic_atom": 0}, {"order": "spins opposed in none of the V–V pairs at 3.33 Å and all at 18.80 Å", "energy_meV_per_magnetic_atom": 2.2}, {"order": "spins opposed in 2/3 of the V–V pairs at 3.33 Å and 1/3 at 18.80 Å (0.5 μB on V)", "energy_meV_per_magnetic_atom": 147}]}, "ground_state": {"method": "r²SCAN+rVV10", "program": "our DFT code", "energy_above_hull_meV_per_atom": 30}, "repeats": [{"of": "relaxation and ground state", "report": ["VASP relaxed Ta₂VSe₂S₄ again in r²SCAN+rVV10, from our DFT code's structure but with its own starting spins, with VASP's own PAW files and energies of the elements. Our DFT code's values are in brackets.", "It has space group R3m, with a = 3.329 Å (3.328 Å), c = 56.160 Å (56.117 Å), and no atom shifted by more than 0.008 Å within the cell.", "Formation energy: −1.091 eV per atom (−1.090).", "Volume: 19.97 Å³ per atom (19.94).", "Gap: 0.00 eV (0.00).", "Net moment: 0.42 μB per formula unit (2.35).", "Largest site moment: 1.03 μB (1.04).", "Magnetism: undecided, since the lowest states are too close to rank with confidence. One has opposed spins and no net moment, and the results here are for another, which is ferrimagnetic, with a net moment of 0.42 μB per formula unit (μ₀M = 0.027 T). The moments within atomic spheres, whose radii are about 0.4 of each atom's shortest bond and so grow with it, are Ta2 0.32, Ta1 0.32, V −1.03, Se2 0.09, Se1 0.09 μB.", "No state is clearly lower than this one, of those found from seven collinear starts. On the structure relaxed from parallel spins, rougher runs with fewer k-points give the states these energies in meV per V, by the share of pairs that are opposed: none of V–V at 3.33 Å, all of Ta1–Ta2 at 6.45 Å, none of Ta2–V at 6.54 Å and none of Ta1–V at 6.59 Å, −37; 1/3 of V–V at 3.33 Å, none of Ta1–Ta2 at 6.45 Å, 2/3 of Ta2–V at 6.54 Å and all of Ta1–V at 6.59 Å (0.3 μB on only half of the Ta and 0.4 to 1.1 μB on V), −8.1; parallel on V with Ta2 and Ta1 opposed, 0. With each relaxed and with the full k-points, the best other state (none of V–V at 3.33 Å, none of Ta1–Ta2 at 6.45 Å, none of Ta2–V at 6.54 Å and all of Ta1–V at 6.59 Å) lies 3.6 meV per V lower. That is within these runs' error, and here the state that parallel spins led to is shown. The list leaves out further states, from +88 up.", "The rougher runs and the final ones disagree by far more than their k-points explain, so they probably reached different fillings of the orbitals. So the differences from parallel spins in the list aren't couplings of the spins and aren't counted as such, and the order is in doubt."], "run_times": {"this_calculation": ["VASP, r²SCAN+rVV10 single point, 2 runs (9 atoms, light settings): 8.4 min (32 k-points, spin-polarised) and 10 min (192 k-points) on 4 vCPUs.", "VASP, r²SCAN+rVV10 single point, 13 runs (spin-polarised): from 5.5 min (9 atoms, 240 k-points, light settings) to 5.5 h (36 atoms, 90 k-points, light settings) on 16 vCPUs, summing to 14 h.", "The learned potential PET-OMat, finite-difference Hessian to precondition DFT's relaxation, 8 runs: from 8 s (9 atoms) to 19 s (36 atoms) on 4 vCPUs, summing to 99 s.", "VASP, r²SCAN+rVV10 relaxation, 2 runs (9 atoms, spin-polarised, 3 steps): 50 min (120 k-points) and 72 min (288 k-points) on 16 vCPUs (AMD EPYC).", "VASP, r²SCAN+rVV10 relaxation, 8 runs (spin-polarised): from 25 min (18 atoms, 75 k-points, 4 steps) to 5.7 h (36 atoms, 144 k-points, 5 steps) on 32 vCPUs (AMD EPYC), summing to 22 h.", "VASP, r²SCAN+rVV10 single point with band energies (9 atoms, 288 k-points, bands at 232 k-points, spin-polarised): 52 min on 16 vCPUs (Intel Xeon).", "Together these used 971 vCPU-hours."]}}], "notes_on_the_results": {"notes": ["By their coarse meshes of k-points, the list's energies can be several meV off.", "The runs in the list of orders had another structure, spin state or filling of the orbitals than the ground state, so their energies don't measure the coupling of its spins.", "The polarisation is averaged over about 0.1 eV, and is negative since it favours the minority spin.", "The crystal's relaxation began in space group P3m1 with 9 atoms in the primitive cell, and didn't keep that symmetry.", "The magnetic order is undecided, since the lowest states are too close to rank with confidence. One of them has opposed spins and no net moment, and the values are for another.", "This is the lowest state found from 17 collinear starts. The list's distances and energies, per V, are from rougher runs with fewer k-points, on one structure close to the final one. With the two compared states relaxed and with the full k-points, the best other state lies 3.6 meV per V higher.", "The starting structure's symmetry leaves electrons in a partly filled degenerate level, so strains that split it were tried too, and led to this state.", "Parallel spins gain 79 meV per V on leaving the crystal's symmetry, under which the electrons share a degenerate level's orbitals equally. That comes from filling some of those orbitals rather than others, together with the distortion, and mostly from the filling if the atoms hardly move.", "It isn't a half-metal: the minority spin has a gap of 0.09 eV, but the Fermi level lies 0.23 eV above it."]}}